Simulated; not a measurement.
{"formula": "InGa2TiBr6", "space_group": "P-1", "property": "effective masses", "method": {"name": "r²SCAN+U+rVV10 without spin–orbit coupling or phonons, as the bare bands' conductivity masses, averaged over each edge's carriers at 300 K", "program": "The DFT code and BoltzTraP2 26.3.1", "known_error": "We have no test on magnets, whose masses depend strongly on the functional and the U."}, "notes": ["A carrier's mass is the harmonic mean over directions.", "The distance to the next band is the least at one k-point, among the states within 0.1 eV of the edge.", "Spin–orbit coupling on its heavy atoms can change the masses markedly.", "The moments are held in their order, which a real crystal may have lost at 300 K. Another order, even of nearly the same energy, can halve or double a heavy mass.", "These masses can depend strongly on the U, and with the same U two codes differed by a quarter in one of our tests. Real carriers in such a crystal may hop as small polarons, which are left out.", "The remaining notes are on the crystal's structure and ground state.", "In our tests on five chlorides and bromides, the gap in r²SCAN with a U was up to 1.5 eV too narrow.", "r²SCAN+U+rVV10 can choose the wrong magnetic order, or give one to a crystal that really has none.", "A U can give moments to a compound with one d electron that really has none, as it does the metal SrVO₃, and VO₂, whose ions really pair.", "With a U, an order of the d orbitals can distort a crystal far more than it really does."], "caution": "The crystal's structure or ground state is in some doubt; see the notes after the results.", "values": {"electron_mass_mₑ": 2.9, "electron_masses_by_direction_mₑ": {"at 16° from [110]": 2.2, "at 13° from the normal to the ab plane": 2.7, "at 9° from [1−10]": 4.7}, "electron_density_of_states_mass_mₑ": 2.2, "effective_density_of_conduction_states_at_300_K_per_cm3": 8e+19, "distance_to_the_next_conduction_band_of_its_spin_eV": 0.06, "hole_mass_mₑ": 0.5, "hole_masses_by_direction_mₑ": {"at 24° from [111]": 0.27, "at 12° from c": 0.46, "at 5° from [1−10]": 7.9}, "hole_density_of_states_mass_mₑ": 1.1, "effective_density_of_valence_states_at_300_K_per_cm3": 3e+19, "distance_to_the_next_valence_band_of_its_spin_eV": 0.45}, "structure": {"cell": {"a": 6.453, "b": 6.645, "c": 7.212, "alpha": 101.09, "beta": 97.54, "gamma": 110.64}, "sites": [["In", "1a", 0, 0, 0], ["Ga", "2i", 0.4027, 0.2939, 0.8435], ["Ti", "1g", 0, 0.5, 0.5], ["Br", "2i", 0.1896, 0.6708, 0.2366], ["Br", "2i", 0.2291, 0.2492, 0.4749], ["Br", "2i", 0.3242, 0.8027, 0.7677]], "relaxed_in": "r²SCAN+U+rVV10 (U = 1.4 eV on Ti)", "starting_structure": "a calculated one from the Alexandria database"}, "ground_state": {"method": "r²SCAN+U+rVV10", "program": "dft", "energy_above_hull_meV_per_atom": 91, "magnetic_order": "antiferromagnetic", "kind_of_order_is_decided_in_this_method": false}, "notes_on_the_results": {"notes": ["The magnetic cell is twice as large as the crystal's primitive cell. That folds the bands, so the next band can be the same one, brought from another wavevector.", "The remaining notes are on the crystal's structure and ground state.", "The crystal's relaxation began in space group R3 with 10 atoms in the primitive cell, and didn't keep that symmetry.", "The magnetic order is undecided, since the lowest states are too close to rank with confidence.", "The gap depends on the order: in r²SCAN+U+rVV10 and on the same k-points, another state, with a net moment of 1.0 μB per formula unit, has a gap that is 0.12 eV narrower."]}, "run_times": {"this_property": ["r²SCAN+U+rVV10 single point with band energies, 6 runs (20 atoms, 75 k-points, spin-polarised): from 98 s (bands at 52 k-points) to 6.7 min (bands at 320 k-points) on 16 vCPUs (Intel Xeon), summing to 23 min.", "BoltzTraP2, band interpolation and Boltzmann transport (20 atoms, 10 bands, 728 irreducible k-points): 25 s on 4 vCPUs (Intel Xeon).", "Together these used 6.1 vCPU-hours."]}}